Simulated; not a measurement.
{"formula": "TlSbP2S6", "space_group": "P2_1", "property": "effective masses", "method": {"name": "r²SCAN+rVV10 without spin–orbit coupling or phonons, as the bare bands' conductivity masses, averaged over each edge's carriers at 300 K", "program": "The DFT code and BoltzTraP2 26.3.1", "known_error": "In our tests against HSE06 with spin–orbit coupling, r²SCAN's mean masses were 8% off for the electrons of 12 semiconductors and 13% off for the holes of nine, which were mostly too light."}, "notes": ["A carrier's mass is the harmonic mean over directions.", "The distance to the next band is the least at one k-point, among the states within 0.1 eV of the edge.", "Spin–orbit coupling on its heavy atoms can change the masses markedly.", "Coordinates of k are in the reciprocal axes of the conventional cell.", "The remaining notes are on the crystal's structure and ground state.", "The gap in r²SCAN+rVV10 is typically 20 to 30% too narrow, by our tests."], "structure": {"cell": {"a": 6.592, "b": 7.667, "c": 9.597, "beta": 91.13}, "sites": [["Tl", "2a", 0.1898, 0, 0.006], ["Sb", "2a", 0.3159, 0.7119, 0.4834], ["P", "2a", 0.1939, 0.2917, 0.3259], ["P", "2a", 0.3002, 0.5106, 0.1916], ["S", "2a", 0.0707, 0.7062, 0.7529], ["S", "2a", 0.0897, 0.6964, 0.2291], ["S", "2a", 0.1683, 0.4069, 0.5206], ["S", "2a", 0.3309, 0.4247, 0.0003], ["S", "2a", 0.4123, 0.1014, 0.3245], ["S", "2a", 0.441, 0.0863, 0.6991]], "relaxed_in": "r²SCAN+rVV10", "starting_structure": "a calculated one from the Materials Project"}, "values": {"electron_mass_mₑ": 1.3, "electron_masses_by_direction_mₑ": {"at 5° from a": 1.0, "along b": 1.3, "at 5° from the normal to the ab plane": 1.9}, "electron_density_of_states_mass_mₑ": 1.8, "effective_density_of_conduction_states_at_300_K_per_cm3": 6.2e+19, "conduction_bottom_at": "near k = (0.43, 0, 0.32)", "distance_to_the_next_conduction_band_eV": 0.01, "hole_mass_mₑ": 1.9, "hole_masses_by_direction_mₑ": {"at 18° from a": 1.5, "at 18° from the normal to the ab plane": 1.9, "along b": 2.4}, "hole_density_of_states_mass_mₑ": 2.6, "effective_density_of_valence_states_at_300_K_per_cm3": 1.1e+20, "valence_top_at": "zone-boundary point k = (0.5, 0, 0)", "distance_to_the_next_valence_band_eV": 0.0}, "ground_state": {"method": "r²SCAN+rVV10", "program": "dft", "energy_above_hull_meV_per_atom": 0, "magnetic_order": "none"}, "run_times": {"this_property": ["r²SCAN+rVV10 single point with band energies, 6 runs (20 atoms, 24 k-points): from 16 s (bands at 40 k-points) to 59 s (bands at 320 k-points) on 16 vCPUs (AMD EPYC), summing to 4.2 min.", "r²SCAN+rVV10 single point with band energies (20 atoms, 24 k-points, bands at 1 k-point): 20 s on 4 vCPUs (AMD EPYC).", "BoltzTraP2, band interpolation and Boltzmann transport (20 atoms, 7 bands, 712 irreducible k-points): 21 s on 4 vCPUs (AMD EPYC).", "Together these used 70 vCPU-minutes."]}}